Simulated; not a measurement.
{"formula": "CaMg2Zn2Sn2", "space_group": "R-3m", "property": "orbital make-up of the electronic states", "method": {"name": "r²SCAN, with Löwdin's projections of the states", "program": "our DFT code", "known_error": "In our tests on 61 crystals, our DFT code and VASP agreed within 0.05 eV on a centre and 1 point on a share nine times in ten, but another choice of orbitals often changes a share by 10 to 60% of itself, and typically moves a centre by 0.1 eV, or by 0.3 for an early metal's d and 0.7 for a metal's p."}, "notes": ["Our DFT code projects the states on free atoms' orbitals, made orthogonal by Löwdin's method, and our own script averages over energy, so counts and shares are approximate.", "A shell's centre is the mean energy of the middle 80% of its filled states, over all its element's atoms, and its marks are the means around their 10% and 90% points. Its count includes its share of the bonds, so a formally empty shell has one too.", "In our tests against measurement (in arXiv:1505.05245 and arXiv:2007.11150), r²SCAN put the d states of Zn and Cd 1.6 to 3.2 eV too high.", "Energies are from the Fermi level, and states are counted down to −17 eV. A shell may have gaps between its marks, so its centre is a mean and needn't be a level. Weight in a distant band can pull a mark far out, and the centre too.", "Densities of states are of both spins, and are converged to about 5%, except beside narrow peaks and in dips. Those at the Fermi level are averaged over about 0.1 eV, so beside a steep edge they take in its tail.", "The empty d shell of Ca is projected on for the shares, and not for the counts.", "The d shell of Ca is wide enough to take in part of the neighbours' states, so its weight at the Fermi level can be too high.", "These states are calculated without spin–orbit coupling, which would split Sn 5p.", "The remaining notes are on the crystal's structure and ground state.", "r²SCAN puts grey tin, the reference for Sn, about 0.1 eV per atom too far below white tin, the metal (against the real difference in Mehl et al., arXiv:2010.07168). So a metal's formation energy can be about 0.1 eV too high for each Sn atom, as our fit to measured intermetallics also finds, with a wide scatter. That changes its energy above the hull only where elemental Sn is a competing phase."], "caution": "Some of these results are doubtful; see the notes after them.", "structure": {"cell": {"a": 4.635, "c": 25.367}, "sites": [["Ca", "3a", 0, 0, 0], ["Mg", "6c", 0, 0, 0.1384], ["Zn", "6c", 0, 0, 0.4486], ["Sn", "6c", 0, 0, 0.2571]], "relaxed_in": "r²SCAN", "starting_structure": "a calculated one from the Alexandria database"}, "values": {"filled_shells": {"Zn 3d": {"electrons_per_atom": 10.0, "centre_eV": -8.01, "lower_mark_eV": -8.3, "upper_mark_eV": -7.7}, "Sn 5s": {"electrons_per_atom": 1.7, "centre_eV": -7.73, "lower_mark_eV": -9.4, "upper_mark_eV": -4.0}, "Sn 5p": {"electrons_per_atom": 4.1, "centre_eV": -2.71, "lower_mark_eV": -5.6, "upper_mark_eV": -0.9}}, "states_at_the_fermi_level_per_eV_per_atom": 0.18, "mean_states_per_eV_per_atom_in_ranges_from_the_fermi_level": {"−1.5 to 0 eV": 0.28, "−0.3 to 0 eV": 0.2, "0 to 0.3 eV": 0.15, "0 to 1.5 eV": 0.38}, "shares_at_the_fermi_level_percent": {"Sn 5p": 24, "Ca 3d": 23, "Sn 5s": 2, "Zn 3d": 1, "the rest": 50}, "states_at_the_fermi_level_per_eV_per_atom_of_its_element": {"Ca 3d": 0.29, "Zn 3d": 0.005, "Sn 5s": 0.009, "Sn 5p": 0.15}}, "ground_state": {"method": "r²SCAN", "program": "our DFT code", "energy_above_hull_meV_per_atom": 101, "magnetic_order": "none"}, "notes_on_the_results": {"notes": ["Within 1.5 eV of the Fermi level the density of states, per eV and atom and averaged over about 0.1 eV, is highest (0.70) at +1.35 eV. Within 1.5 eV of the Fermi level it is lowest (0.15) at +0.10 eV.", "The rest of the states lies in shells that aren't named, such as most elements' outer s, or in no orbital, as between the atoms. At the Fermi level it is so large that the named shells are a poor description. Most metals' empty p shells aren't projected on, so their neighbours' counts and shares take in part of that weight."]}, "run_times": {"this_property": ["Our DFT code, r²SCAN single point with density of states, 2 runs (7 atoms, 9×9×9 k-mesh, 17×17×17 k-mesh for the density of states): 20 to 22 s each on 16 vCPUs (AMD EPYC).", "Of these, the runs added for the analysis of the shells (methods run: r²SCAN) used 5.9 vCPU-minutes.", "Of these, the runs added for the analysis of the Fermi level (methods run: r²SCAN) used 5.3 vCPU-minutes.", "A calculation may also rest on runs that weren't added for it."]}}